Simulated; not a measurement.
{"formula": "LaAuIn", "space_group": "P-62m", "property": "Raman spectrum", "method": {"name": "harmonic modes at Γ, from force constants by perturbation theory in r²SCAN", "program": "The DFT code, with our own scripts for the modes and their symmetries", "known_error": "In our tests on 8 metals, half of 23 measured Raman lines were met within 2.1%, but three were 13 to 15% off."}, "notes": ["The lines' areas aren't calculated.", "The k-points can move a metal's low modes far: in our tests a denser mesh raised one by half in one metal, and made a large imaginary one real in another.", "The values leave out spin–orbit coupling."], "caution": "Some of these results are doubtful; see the notes after them.", "structure": {"cell": {"a": 7.835, "c": 4.305}, "sites": [["La", "3f", 0.4143, 0, 0], ["Au", "1a", 0, 0, 0], ["Au", "2d", "1/3", "2/3", 0.5], ["In", "3g", 0.7546, 0, 0.5]], "relaxed_in": "r²SCAN", "starting_structure": "a measured one from the Crystallography Open Database"}, "values": {"lines_allowed_by_symmetry": 10, "strongest_line_cm-1": null, "strongest_line_percent_of_area": null, "strongest_line_efficiency_1e-9_per_cm_per_sr": null, "total_efficiency_1e-9_per_cm_per_sr": null, "lines": [{"frequency_cm-1": 59, "symmetry": "E′", "kinetic_energy_and_motion": "Au 79%"}, {"frequency_cm-1": 70, "symmetry": "E′", "kinetic_energy_and_motion": "Au 83%"}, {"frequency_cm-1": 81, "symmetry": "E″", "kinetic_energy_and_motion": "La 93%"}, {"frequency_cm-1": 82, "symmetry": "A1′", "kinetic_energy_and_motion": "La 76%, In 24%"}, {"frequency_cm-1": 94, "symmetry": "E′", "kinetic_energy_and_motion": "Au 55%, La 29%, In 16%"}, {"frequency_cm-1": 99, "symmetry": "E′", "kinetic_energy_and_motion": "La 63%, In 23%"}, {"frequency_cm-1": 104, "symmetry": "E″", "kinetic_energy_and_motion": "In 93%"}, {"frequency_cm-1": 117, "symmetry": "E′", "kinetic_energy_and_motion": "In 72%, Au 20%"}, {"frequency_cm-1": 128, "symmetry": "E′", "kinetic_energy_and_motion": "La 55%, In 41%"}, {"frequency_cm-1": 136, "symmetry": "A1′", "kinetic_energy_and_motion": "In 76%, La 24%"}], "optical_modes_by_where_symmetry_allows_them": {"Raman": "2A1′ + 2E″", "infrared": "3A2″", "Raman and infrared": "6E′", "neither Raman nor infrared": "A1″ + 2A2′"}}, "ground_state": {"method": "r²SCAN", "program": "dft", "energy_above_hull_meV_per_atom": 0, "magnetic_order": "none"}, "notes_on_the_results": {"notes": ["In r²SCAN the crystal has no gap, so any laser would be in resonance.", "A separate calculation of its harmonic spectrum, by frozen waves, found no imaginary mode at its own wavevectors.", "The remaining notes are on the crystal's structure and ground state.", "Learned potentials relaxed some other structures of this formula and put them higher, and DFT didn't calculate them, so one may still be lower."]}, "run_times": {"this_property": ["r²SCAN DFPT Γ-point phonons with their ground state (9 atoms, 588 k-points): 14 min on 16 vCPUs (AMD EPYC)."]}}